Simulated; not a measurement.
{"formula": "CaBi2", "space_group": "Cmcm", "property": "relaxed structure and ground state", "method": {"name": "revPBE+D3", "program": "dft", "in_general": "The crystal is relaxed with density functional theory in a plane-wave PAW code, using revPBE+D3, with spin. That is revPBE, a GGA functional, with the D3(BJ) correction for dispersion forces. DFT starts from a learned potential's guess (PET-MAD or PET-OMat) where that lies near the starting structure, and from the starting structure too where the guess goes far. A few collinear magnetic orders are tried wherever a moment survives, and the relaxation keeps the starting symmetry unless such an order lowers it. All this is at 0 K, for perfectly ordered crystals, without zero-point energy, spin–orbit coupling or a Hubbard U."}, "values": {"volume_Å3_per_atom": 29.18, "density_g_per_cm3": 8.69, "formation_energy_eV_per_atom": -0.635, "band_gap_eV": 0.0, "magnetic_order": "none"}, "structure": {"cell": {"a": 4.674, "b": 16.604, "c": 4.512}, "sites": [["Ca", "4c", 0, 0.0967, 0.25], ["Bi", "4c", 0, 0.4325, 0.25], ["Bi", "4c", 0, 0.743, 0.25]], "relaxed_in": "revPBE+D3", "starting_structure": "a measured one from the Crystallography Open Database", "before_relaxation": {"space_group": "Cmcm", "cell": {"a": 4.697, "b": 17.069, "c": 4.613}, "sites": [["Ca", "4c", 0, 0.0974, 0.25], ["Bi", "4c", 0, 0.4342, 0.25], ["Bi", "4c", 0, 0.7449, 0.25]]}}, "measured": ["Measured at an unlisted temperature: a = 4.697 Å, b = 17.069 Å and c = 4.613 Å (Winiarski et al., Physical Chemistry Chemical Physics, 2016; COD 7226121). The relaxed volume is 5.3% smaller. In the measured cell, the relaxed fractional coordinates put every atom within 0.04 Å of its measured place."], "notes_on_the_results": {"notes": ["Relaxed CaBi₂: space group Cmcm, 6 atoms in the primitive cell, 29.18 Å³ per atom, 8.69 g/cm³", "Neighbours: Ca has 10 Bi at 3.28 to 3.59 Å and 2 Ca at 3.92 Å. Bi1 has 4 Bi (2 at 3.18 and 2 at 3.69 Å) and 6 Ca (4 at 3.28 and 2 at 3.59 Å). Bi2 has 6 Bi (4 at 3.26 and 2 at 3.69 Å) and 4 Ca (2 at 3.37 and 2 at 3.49 Å).", "Formation energy: −0.635 eV per atom, from fcc Ca (space group Fm-3m) and rhombohedral Bi (space group R-3m).", "Magnetism: no moments survive from a start with parallel spins.", "Band gap (revPBE+D3): none, so it is a metal. The density of states at the Fermi level, averaged over about 0.1 eV, is 0.32 per eV per atom."]}, "run_times": {"this_calculation": ["revPBE+D3 single point, 4 runs (6 atoms): from 5 s (224 k-points, light settings) to 20 s (512 k-points) on 4 vCPUs (AMD EPYC), summing to 39 s.", "revPBE+D3 relaxation (6 atoms, 224 k-points, 6 steps): 19 s on 4 vCPUs (AMD EPYC).", "revPBE+D3 relaxation (6 atoms, 512 k-points, 5 steps): 16 s on 16 vCPUs (Intel Xeon).", "revPBE+D3 single point with band energies (6 atoms, 280 k-points, bands at 220 k-points): 12 s on 4 vCPUs (AMD EPYC).", "s-dftd3, D3 dispersion energies at several volumes (6 atoms): 1 s on 4 vCPUs (AMD EPYC).", "Together these used 9.0 vCPU-minutes."]}}